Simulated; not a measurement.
{"formula": "Cs3LaNp2Se6", "space_group": "C2/m", "property": "magnetic ground state among collinear orders", "method": {"name": "r²SCAN+rVV10", "program": "dft", "known_error": "On compounds of Ce, Yb and the actinides in our tests, it told rightly whether a magnet has a net moment or is an antiferromagnet in 29 of 41, and gave moments to 30 of 43 that have no magnetic order."}, "notes": ["The moments are spins alone, and a site's is that within a sphere whose radius is about 0.4 of its atom's shortest bond.", "The values with spin–orbit coupling rest on a further run, with no atom moved and the spins started along c. All the others leave it out. A small change in an actinide's spin doesn't show that the coupling matters little.", "A partly filled 5f shell has several states in r²SCAN, and a calculation can end in one that is up to 0.1 eV per atom above the lowest, with another gap and another ranking of the magnetic orders.", "The moments on neptunium are the spins alone, without the orbital moment, which opposes the spin and is usually as large or larger. The real moments on neptunium, and their order, may be quite different, or they may vanish.", "r²SCAN puts the filled 5f levels of neptunium too high and the empty ones too low, so the real gap may be much wider than r²SCAN's.", "With spin–orbit coupling a gap in r²SCAN+rVV10 is usually too narrow, so it needn't be nearer the real one than the gap without."], "caution": "Some of these results are doubtful; see the notes after them.", "values": {"magnetic_order": "ferromagnetic", "kind_of_order_is_decided_in_this_method": false, "net_moment_μB_per_formula_unit": 8.0, "magnetisation_T": 0.22, "site_moments_μB": {"Np": 3.74}, "with_spin_orbit": {"sizes_of_spin_moments_μB": {"Np": 3.6}, "net_spin_moment_μB_per_formula_unit": 7.76}, "without_it_on_the_same_k_points": {"sizes_of_spin_moments_μB": {"Np": 3.74}, "net_spin_moment_μB_per_formula_unit": 8.0}}, "structure": {"cell": {"a": 7.595, "b": 13.156, "c": 8.681, "beta": 106.96}, "sites": [["Cs", "2a", 0, 0, 0], ["Cs", "4g", 0, 0.3347, 0], ["La", "2d", 0, 0.5, 0.5], ["Np", "4h", 0, 0.1668, 0.5], ["Se", "4i", 0.2248, 0, 0.6902], ["Se", "8j", 0.233, 0.3307, 0.6909]], "relaxed_in": "r²SCAN+rVV10", "starting_structure": "a calculated one from the Alexandria database"}, "ground_state": {"method": "r²SCAN+rVV10", "program": "dft", "energy_above_hull_meV_per_atom": 1}, "notes_on_the_results": {"notes": ["By their coarse meshes of k-points, the list's energies can be several meV off.", "The magnetic order is undecided, since the lowest states are too close to rank with confidence. One of them has opposed spins and no net moment, and the values are for another.", "This is the lowest state found from 11 collinear starts. The list's distances and energies, per Np, are from rougher runs with fewer k-points, on the structure relaxed from parallel spins. With the full k-points, and relaxed only where that promised a gain, the best other state lies within 0.1 meV per Np of it. The gap depends on the order: in r²SCAN+rVV10 and on the same k-points, another state, with opposed spins and no net moment, has a gap that is 0.12 eV wider. In the rougher runs, an opposed order at +2.1 meV per Np has a gap in r²SCAN+rVV10 that is 0.34 eV wider than parallel spins'. The list leaves out further states, from +2.1 up."]}}